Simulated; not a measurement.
{"formula": "K2HAsO4·6H2O", "space_group": "Cc", "property": "electronic permittivity and Born charges", "method": {"name": "HSE06 perturbation theory, with the ions held, on the structure from r²SCAN", "program": "dft", "known_error": "In our tests of HSE06 on 19 crystals without moments, the electronic permittivity was typically 2% from the measured one, and at worst 35% too low, but no tested crystal was molecular or hydrogen-bonded."}, "notes": ["The indices and the reflectance, at normal incidence, hold well below the gap and above the vibrations, and the polarisability is by Clausius and Mossotti's relation. A single permittivity is a mean over directions, and the single index and the reflectance follow from the mean electronic permittivity. The principal indices are listed lowest first, and the birefringence is their spread.", "Tensors have x along a and y in the plane of a and b, and a Born tensor is that of the atom at its site's listed position, with a row for each direction of the field. An element's sites are numbered in the structure's order.", "The structure's stability wasn't tested in HSE06.", "The remaining notes are on the crystal's structure and ground state.", "The gap in r²SCAN is typically 20 to 30% too narrow, by our tests."], "values": {"electronic_permittivity": 2.13, "refractive_index": 1.46, "principal_refractive_indices": [1.451, 1.458, 1.466], "birefringence": 0.015, "reflectance_below_the_gap": 0.035, "electronic_polarisability_Å3_per_formula_unit": 17.6, "electronic_permittivity_tensor": [[2.13, 0, -0.02], [0, 2.13, 0], [-0.02, 0, 2.13]], "born_charges_e": [{"site": "K1", "mean": 1.17, "tensor": [[1.15, 0.02, 0.03], [0, 1.16, 0.08], [0.01, 0.06, 1.19]]}, {"site": "K2", "mean": 1.17, "tensor": [[1.15, -0.03, -0.02], [0.02, 1.23, -0.04], [0.02, 0, 1.13]]}, {"site": "H1", "mean": 0.56, "tensor": [[0.57, 0.4, -0.13], [0.5, 0.8, -0.12], [-0.13, -0.08, 0.32]]}, {"site": "H2", "mean": 0.51, "tensor": [[0.36, -0.13, 0.11], [-0.15, 0.62, -0.23], [0.16, -0.31, 0.57]]}, {"site": "H3", "mean": 0.55, "tensor": [[0.46, 0.15, 0.3], [0.22, 0.51, 0.28], [0.41, 0.32, 0.69]]}, {"site": "H4", "mean": 0.63, "tensor": [[0.3, 0.07, -0.31], [0.08, 0.3, -0.25], [-0.22, -0.14, 1.29]]}, {"site": "H5", "mean": 0.51, "tensor": [[0.69, -0.07, -0.13], [-0.09, 0.34, 0.03], [-0.18, 0.04, 0.49]]}, {"site": "H6", "mean": 0.59, "tensor": [[0.31, -0.27, -0.09], [-0.19, 1.01, 0.28], [-0.06, 0.28, 0.45]]}, {"site": "H7", "mean": 0.64, "tensor": [[0.93, -0.22, -0.52], [-0.37, 0.37, 0.31], [-0.48, 0.19, 0.64]]}, {"site": "H8", "mean": 0.54, "tensor": [[0.72, -0.16, 0.32], [-0.25, 0.32, -0.25], [0.28, -0.17, 0.56]]}, {"site": "H9", "mean": 0.55, "tensor": [[0.32, -0.01, 0.09], [-0.03, 0.4, -0.27], [0.09, -0.24, 0.92]]}, {"site": "H10", "mean": 0.6, "tensor": [[1.02, -0.34, -0.24], [-0.3, 0.36, 0.07], [-0.39, 0.15, 0.43]]}, {"site": "H11", "mean": 0.58, "tensor": [[1.13, 0.07, 0.29], [0.21, 0.25, 0.13], [0.21, 0.06, 0.35]]}, {"site": "H12", "mean": 0.67, "tensor": [[0.39, 0.5, 0.13], [0.22, 1.2, 0.24], [0.09, 0.41, 0.41]]}, {"site": "H13", "mean": 0.56, "tensor": [[0.55, -0.41, -0.05], [-0.35, 0.84, 0.01], [-0.11, 0.11, 0.28]]}, {"site": "As", "mean": 2.99, "tensor": [[2.84, -0.1, -0.16], [-0.19, 3.08, -0.05], [-0.17, -0.09, 3.06]]}, {"site": "O1", "mean": -1.67, "tensor": [[-1.55, 0.1, 0.26], [0.06, -1.48, -0.11], [0.35, -0.05, -1.98]]}, {"site": "O2", "mean": -0.99, "tensor": [[-0.97, 0.09, -0.04], [0.12, -1.0, 0.06], [-0.04, 0.07, -1.01]]}, {"site": "O3", "mean": -1.6, "tensor": [[-1.62, 0.33, 0.17], [0.34, -1.91, -0.06], [0.17, -0.03, -1.26]]}, {"site": "O4", "mean": -1.53, "tensor": [[-1.61, -0.42, 0.2], [-0.36, -1.5, 0.25], [0.15, 0.25, -1.48]]}, {"site": "O5", "mean": -1.15, "tensor": [[-0.84, 0.06, 0.05], [0.07, -1.16, 0.13], [-0.06, 0.11, -1.45]]}, {"site": "O6", "mean": -1.18, "tensor": [[-1.16, 0.35, 0.12], [0.31, -1.14, -0.01], [0.13, -0.04, -1.24]]}, {"site": "O7", "mean": -1.18, "tensor": [[-1.07, 0.28, 0.16], [0.25, -1.21, 0.05], [0.15, 0.15, -1.25]]}, {"site": "O8", "mean": -1.07, "tensor": [[-1.25, 0.28, -0.01], [0.33, -1.02, 0.12], [0.04, 0.03, -0.94]]}, {"site": "O9", "mean": -1.36, "tensor": [[-1.48, -0.3, -0.48], [-0.2, -1.31, -0.19], [-0.45, -0.23, -1.3]]}, {"site": "O10", "mean": -1.09, "tensor": [[-1.35, -0.19, -0.06], [-0.31, -1.06, -0.06], [0, -0.02, -0.88]]}]}, "structure": {"cell": {"a": 9.191, "b": 9.359, "c": 12.602, "beta": 94.16}, "sites": [["K", "4a", 0, 0.1312, 0], ["K", "4a", 0.1235, 0.2521, 0.7133], ["H", "4a", 0.0234, 0.0426, 0.2749], ["H", "4a", 0.0865, 0.2119, 0.4627], ["H", "4a", 0.158, 0.4565, 0.4626], ["H", "4a", 0.2085, 0.4835, 0.0776], ["H", "4a", 0.2255, 0.1249, 0.4848], ["H", "4a", 0.2642, 0.3293, 0.9481], ["H", "4a", 0.2855, 0.1393, 0.1616], ["H", "4a", 0.3038, 0.1367, 0.3339], ["H", "4a", 0.3362, 0.143, 0.0469], ["H", "4a", 0.3594, 0.2079, 0.8979], ["H", "4a", 0.3678, 0.4692, 0.2637], ["H", "4a", 0.3983, 0.0633, 0.64], ["H", "4a", 0.4267, 0.0346, 0.3831], ["As", "4a", 0.0802, 0.339, 0.2497], ["O", "4a", 0.026, 0.3651, 0.3735], ["O", "4a", 0.1303, 0.141, 0.5121], ["O", "4a", 0.1486, 0.1741, 0.237], ["O", "4a", 0.1866, 0.4701, 0.2107], ["O", "4a", 0.2373, 0.4944, 0.004], ["O", "4a", 0.2632, 0.2288, 0.9241], ["O", "4a", 0.3665, 0.1093, 0.1187], ["O", "4a", 0.3804, 0.1277, 0.3917], ["O", "4a", 0.4214, 0.1637, 0.6629], ["O", "4a", 0.4681, 0.4586, 0.295]], "relaxed_in": "r²SCAN", "starting_structure": "a calculated one from the Materials Project"}, "ground_state": {"method": "r²SCAN", "program": "dft", "energy_above_hull_meV_per_atom": 0, "magnetic_order": "none"}, "run_times": {"this_property": ["HSE06 single point (52 atoms, 9 k-points): 42 s on 16 vCPUs (Intel Xeon).", "HSE06 DFPT permittivity and Born charges with their ground state (52 atoms, 9 k-points, further k-points of its own for the field's response): 3.8 min on 32 vCPUs (Intel Xeon).", "Together these used 2.2 vCPU-hours."]}}